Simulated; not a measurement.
{"formula": "RuAsP", "space_group": "Pmn2_1", "property": "point defect", "of": {"defect": "P vacancy"}, "method": {"name": "r²SCAN supercell at one k-point, searched from several starting structures in PBEsol, corrected for its size, and set against HSE06's band edges", "program": "VASP 6.6.1, with our DFT code for the band edges and the permittivity, and pydefect 0.10.1 for the correction"}, "notes": ["Charges from +3 to −3 were calculated, in a supercell of 48 atoms whose images lie 10.0 Å apart. There, at one mean-value k-point, away from Γ, VASP relaxed 17 defect structures with PBEsol, and then, with r²SCAN, the best at each charge that the defect held. A relaxation stops, often at its first step in the second functional, once it is predicted to gain under 4 meV more in the first or 8 meV in the second, and that gain is counted. One that runs out of steps may have up to 50 meV left. The size correction (after Kumagai and Oba) uses a static permittivity of 28 to 34 by axis."], "caution": "The crystal's structure or ground state is in some doubt; see the notes after the results.", "values": {"host_band_gap_eV": 1.0, "stable_charges": null, "transition_levels": [{"charges": "0/-1", "above_valence_band_eV": null, "below_conduction_band_eV": null}, {"charges": "-1/-2", "above_valence_band_eV": 0.95, "below_conduction_band_eV": 0.05}], "formation_energy_with_fermi_level_at_valence_band_top_eV": {"0": null, "-1": 3.76, "-2": 4.71, "-3": 5.83}, "formation_energy_with_fermi_level_in_mid_gap_eV": null, "growth_for_these_energies": {"favours_the_defect": "most", "chemical_potentials_from_elements_at_0_K_eV": {"P": -0.81}, "in_equilibrium_with": ["the phases into which the crystal would decompose, in its place", "solid RuP₂ from the Materials Project", "solid RuP from the Materials Project"]}, "opposite_growth": {"chemical_potentials_from_elements_at_0_K_eV": {"P": -0.36}, "in_equilibrium_with": ["the phases into which the crystal would decompose, in its place", "elemental As", "solid RuAs₂ from the Materials Project", "solid RuP₂ from the Materials Project"], "adds_to_formation_energy_eV": 0.45}, "unpaired_electrons": {"-1": 0, "-2": 1}}, "structure": {"cell": {"a": 2.946, "b": 6.063, "c": 5.273}, "sites": [["Ru", "2a", 0, 0.236, 0], ["As", "2a", 0, 0.6229, 0.1542], ["P", "2a", 0, 0.8838, 0.8204]], "relaxed_in": "r²SCAN", "starting_structure": "a calculated one from the Open Quantum Materials Database"}, "ground_state": {"method": "r²SCAN", "program": "our DFT code", "energy_above_hull_meV_per_atom": 6, "magnetic_order": "none"}, "notes_on_the_results": {"notes": ["Aligned by the mean electrostatic potential, HSE06's valence-band top lies 0.41 eV below r²SCAN's, and its conduction-band bottom 0.10 eV above r²SCAN's, whose gap is 0.49 eV with the supercell's settings. Unless it is said below, a deep level stays put while those edges move, so its depth changes by that edge's shift.", "At a charge of −1, its 3 nearest Ru (at first 2.35 Å away) move about 0.1 Å outwards, and its nearest As (at first 2.37 Å away) moves about 0.4 Å inwards. At a charge of −2, with one unpaired electron and 38% of the atoms' spin on two Ru, its 3 nearest Ru (at first 2.35 Å away) move about 0.1 Å outwards, and its nearest As (at first 2.37 Å away) moves about 0.5 Å inwards.", "At a charge of +3 it or the atoms near it can rearrange, but the best such structure that was found seems to miss being stable by 0.55 eV (which isn't settled) where it comes nearest: its 3 nearest Ru (at first 2.35 Å away) move about 0.1 Å outwards, and its nearest As (at first 2.37 Å away) moves about 0.35 Å outwards.", "These energies put the crystal 6 meV per atom above its competing phases of other formulas, which is within the functional's error, so it is taken as level with them, which narrows the chemical potentials' range or fixes them.", "This method can miss carriers that trap themselves on low-spin Co in its oxides, so it may miss one on Ru here, and a shallow level may in truth be deep. That near the conduction-band bottom, and at so high a charge, (−1/−2) may not lie in the gap at all, given the error of the correction for the cell's size.", "This method gives each carrier all of its band edge's move from r²SCAN to HSE06, or none of it, though a carrier may really take a part. Carriers in a wide orbital are given all of it, which raises the calculated state by 1.6 eV at a charge of +3, 1.2 eV at +2 and 0.8 eV at +1, and may be too much. So the energy at a charge of +3, +2 or +1 turns on that, and isn't settled. That leaves the list of stable charges and the level (0/−1) unsettled.", "The charge +1 would be stable if its energy weren't taken to move with the valence-band top from r²SCAN to HSE06. In our runs HSE06 gave about two thirds of such defects a positive charge, so any level near that band may be wrong, and +1 may be stable. The hole at a charge of 0 may then be deep, so that charge's energy and levels aren't settled. That charge may be the lowest in mid-gap, so the energy there isn't settled.", "These numbers aren't settled, and are only for information. The charges that came out stable are 0, −1 and −2. With the Fermi level at the valence-band top, the formation energy came out at 4.30 eV at a charge of +3, 3.98 eV at +2, 4.01 eV at +1 and 3.75 eV at 0. Counted from the valence-band top, the runs put the level (0/−1) at 0.01 eV. In mid-gap the formation energy came out at 3.26 eV.", "At a charge of −3, where it isn't stable, the last carriers may be the band's own, which only so small a cell holds near the defect. The level (−1/−2) lies inside r²SCAN's own conduction band, and would leave the gap if it moved with that edge to HSE06's.", "The remaining notes are on the crystal's structure and ground state.", "In r²SCAN, a gap as narrow as this crystal's is often half the real one, or less."], "on_the_method": {"known_error": "This sort of defect wasn't checked systematically, but donors' levels deeper than 0.1 eV were 0.4 eV from measured ones on average, and anion vacancies' 0.6 eV; formation energies were 0.5 eV off for Schottky and Frenkel pairs, nearly all in halides, and a like calculation of neutral oxygen vacancies was 0.8 eV off."}}, "run_times": {"this_property": ["Our DFT code, r²SCAN single point (6 atoms, 108 k-points): 7 s on 4 vCPUs (Intel Xeon).", "Our DFT code, HSE06 single point with band energies (6 atoms, 225 k-points, bands at 7 k-points): 1.9 min on 16 vCPUs (Intel Xeon).", "Our DFT code, r²SCAN single point with band energies (6 atoms, 250 k-points, bands at 4 k-points): 13 s on 4 vCPUs (Intel Xeon).", "Our DFT code, r²SCAN DFPT Γ-point phonons, permittivity and Born charges with their ground state (6 atoms, 240 k-points, further k-points of its own for the field's response): 24 s on 16 vCPUs (AMD EPYC).", "pydefect, finite-size charge corrections, 21 runs: 2 to 3 s each on 4 vCPUs, summing to 47 s.", "Its runs, timed or not, include those on the perfect crystal, and any on an element, but not those behind its hull of competing phases."]}}